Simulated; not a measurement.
{"formula": "ScHfGaGe3", "space_group": "Amm2", "property": "relaxed structure and formation energy", "method": {"name": "r²SCAN", "program": "dft", "known_error": "On alloys and other crystals with few anions or none in our tests, it missed measured formation enthalpies by 0.05 eV per atom and volumes by 1.5% on average. Its competing phases and elements may have used any of our builds. Put on one zero, their energies agreed within 0.13 meV per atom in nine of ten, but about one magnetic run in fifty ended in another state."}, "notes": ["A learned potential took the relaxation's first steps, and DFT finished it. No distortion of lower symmetry was looked for, except any that an order of spins or orbitals brings, so the crystal may be unstable against one.", "The values with spin–orbit coupling rest on a further run, with no atom moved. All the others leave it out.", "The hull is built from a list of measured and predicted phases of these elements, in the same method. Most of those were relaxed by a learned potential and then loosely by DFT, which in a few left the potential's cell as it was.", "In our tests the cohesive energies of 22 transition metals missed by 0.4 eV per atom on average, and a compound carries its elements' errors in proportion.", "The states at the Fermi level are averaged over about 0.1 eV.", "A label such as Ge1 counts that element's sites, in the structure's order.", "Our list of phases has no other structure of this formula, so none was compared."], "structure": {"cell": {"a": 3.775, "b": 3.836, "c": 14.852}, "sites": [["Sc", "2a", 0, 0, 0], ["Hf", "2b", 0.5, 0, 0.2001], ["Ga", "2a", 0, 0, 0.3497], ["Ge", "2a", 0, 0, 0.6617], ["Ge", "2b", 0.5, 0, 0.5396], ["Ge", "2b", 0.5, 0, 0.8488]], "relaxed_in": "r²SCAN", "before_relaxation": {"source": "a calculated one, made by putting other elements into a structure from the Materials Project or the Crystallography Open Database and relaxing it with the learned potential PET-OMat", "space_group": "Amm2", "cell": {"a": 3.815, "b": 3.864, "c": 14.983}, "sites": [["Sc", "2a", 0, 0, 0], ["Hf", "2b", 0.5, 0, 0.1995], ["Ga", "2a", 0, 0, 0.3496], ["Ge", "2a", 0, 0, 0.6638], ["Ge", "2b", 0.5, 0, 0.5398], ["Ge", "2b", 0.5, 0, 0.8478]]}}, "values": {"formation_energy_eV_per_atom": -0.535, "energy_above_hull_meV_per_atom": 25, "cohesive_energy_eV_per_atom": 4.68, "band_gap_eV": 0.0, "states_at_fermi_level_per_eV_per_atom": 0.37, "unenhanced_sommerfeld_coefficient_mJ_per_K2_per_mol_of_atoms": 0.87, "density_g_per_cm3": 7.89, "volume_Å3_per_atom": 17.92, "magnetic_order": "none", "formation_energy_with_spin_orbit_eV_per_atom": -0.534, "band_gap_with_spin_orbit_eV": 0.0, "states_at_fermi_level_with_spin_orbit_per_eV_per_atom": 0.37, "dimensions_of_bonding": 3, "is_polar": true, "nearest_neighbours_Å": {"Ge–Ge": 2.62, "Ga–Ge": 2.69, "Hf–Ge": 2.75, "Sc–Ge": 2.75}, "neighbours": {"Sc": "8 Ge (4 at 2.75, 2 at 2.93 and 2 at 3.07 Å), 2 Ga at 2.94 Å and 2 Hf at 3.52 Å", "Hf": "8 Ge (4 at 2.75, 2 at 2.93 and 2 at 3.06 Å), 2 Ga at 2.92 Å and 2 Sc at 3.52 Å", "Ga": "4 Ge at 2.69 Å, 2 Hf at 2.92 Å and 2 Sc at 2.94 Å", "Ge1": "2 Ge at 2.62 Å, 4 Hf at 2.75 Å and 2 Sc at 3.07 Å", "Ge2": "2 Ge at 2.62 Å, 4 Sc at 2.75 Å and 2 Hf at 3.06 Å", "Ge3": "4 Ga at 2.69 Å, 2 Hf at 2.93 Å and 2 Sc at 2.93 Å"}, "shortest_distances_of_other_pairs_Å": {"Sc–Sc": 3.78, "Hf–Hf": 3.78, "Ga–Ga": 3.78}, "lowest_mixture_of_other_formulas": [{"formula": "Hf2GaGe3", "space_group": "Amm2", "share_of_atoms": 0.5, "formation_energy_eV_per_atom": -0.509, "structure_is_by_analogy": true}, {"formula": "ScGe", "space_group": "Cmcm", "share_of_atoms": 0.278, "formation_energy_eV_per_atom": -0.895, "structure_is_from": "the Materials Project"}, {"formula": "ScGa3", "space_group": "Pm-3m", "share_of_atoms": 0.111, "formation_energy_eV_per_atom": -0.513, "structure_is_from": "the Materials Project"}, {"formula": "Ge", "share_of_atoms": 0.111}], "energy_above_that_mixture_meV_per_atom": 25}, "notes_on_the_results": {"notes": ["The formation energy is relative to hcp Sc (ferromagnetic in r²SCAN, unlike the real metal; the moments lower that metal by about 40 meV per Sc atom), hcp Hf, α-Ga and diamond Ge.", "No lower state came from starting with parallel or opposed spins."]}, "run_times": {"relaxation_and_ground_state": ["r²SCAN single point, 10 runs: from 10 s (6 atoms, 320 k-points, light settings) to 51 s (12 atoms, 160 k-points, spin-polarised, light settings) on 4 vCPUs (AMD EPYC), summing to 3.2 min.", "r²SCAN single point, 2 runs (12 atoms, spin-polarised, light settings): 13 s (192 k-points) and 18 s (168 k-points) on 16 vCPUs (AMD EPYC).", "r²SCAN relaxation (6 atoms, 384 k-points, 6 steps): 35 s on 4 vCPUs (AMD EPYC).", "r²SCAN relaxation (6 atoms, 800 k-points, 5 steps): 16 s on 16 vCPUs (AMD EPYC).", "r²SCAN single point with band energies (6 atoms, 448 k-points, bands at 330 k-points): 14 s on 16 vCPUs (AMD EPYC).", "r²SCAN single point with density of states (6 atoms, 160 k-points, 1,280-point k-mesh for the density of states): 20 s on 4 vCPUs (AMD EPYC).", "r²SCAN+SOC single point with density of states (6 atoms, 160 k-points, 1,280-point k-mesh for the density of states): 32 s on 16 vCPUs (AMD EPYC).", "Together these used 41 vCPU-minutes."]}}